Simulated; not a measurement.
{"formula": "In6S7", "space_group": "P2_1/m", "property": "point defect", "of": {"defect": "N on S's site", "site": ["S", "2e", 0.5583, 0.25, 0.5898]}, "method": {"name": "HSE06 supercell at one k-point, with the atoms held where r²SCAN left them after a search in PBEsol, and corrected for its size", "program": "VASP 6.6.1, with our DFT code for the band gap and the permittivities, and pydefect 0.10.1 for the correction", "known_error": "Only two deep acceptors' levels were checked, which were 0.06 and 0.13 eV deeper than measured."}, "notes": ["Only the nearest neighbours are listed, so longer bonds may be left out."], "caution": "The crystal's structure or ground state is in some doubt; see the notes after the results.", "structure": {"cell": {"a": 9.168, "b": 3.906, "c": 17.39, "beta": 101.98}, "sites": [["In", "2e", 0.0239, 0.25, 0.1035], ["In", "2e", 0.0711, 0.25, 0.6238], ["In", "2e", 0.327, 0.25, 0.9689], ["In", "2e", 0.4719, 0.25, 0.7768], ["In", "2e", 0.6442, 0.25, 0.4531], ["In", "2e", 0.8172, 0.25, 0.6875], ["S", "2e", 0.1163, 0.25, 0.8485], ["S", "2e", 0.1671, 0.25, 0.4971], ["S", "2e", 0.2381, 0.25, 0.2286], ["S", "2e", 0.537, 0.25, 0.0894], ["S", "2e", 0.5583, 0.25, 0.5898], ["S", "2e", 0.7511, 0.25, 0.324], ["S", "2e", 0.8313, 0.25, 0.9675]], "relaxed_in": "r²SCAN", "starting_structure": "a measured one from the Crystallography Open Database"}, "values": {"host_band_gap_eV": 0.81}, "ground_state": {"method": "r²SCAN", "program": "our DFT code", "energy_above_hull_meV_per_atom": 23, "magnetic_order": "none"}, "notes_on_the_results": {"notes": ["Charges from +3 to −1 were calculated, in a supercell of 78 atoms whose images lie 10.0 Å apart. There, at one mean-value k-point, away from Γ, VASP relaxed 17 defect structures with PBEsol, and then, with r²SCAN, the best at each charge that the defect held. A relaxation stops, often at its first step in the second functional, once it is predicted to gain under 4 meV more in the first or 8 meV in the second, and that gain is counted. One that runs out of steps may have up to 50 meV left. The size correction (after Kumagai and Oba) uses a static permittivity of 20 to 69 by axis, from our DFT code's perturbation theory with r²SCAN. That functional gives this crystal a direct gap of only 0.46 eV, so the permittivity is a rough one, from a coarse k-mesh that avoids the points of high symmetry. Of three sites it is on the one that is lowest at a charge of −1, by 0.26 and 0.34 eV in PBEsol. Its other charges were started only there, and on another site its levels may differ. Of the seven sites that S has, only three were calculated.", "VASP then ran HSE06 on five of the defect's structures and on the perfect cell, with the atoms held. Those are the states that were stable in r²SCAN or might become so, and the hybrid hasn't tested any other charge. The valence-band top is the perfect cell's highest level, moved by r²SCAN's step from its k-point to the true top, and the gap of 0.8 eV is HSE06's by our DFT code.", "As the Fermi level rises through the gap, the defect's charge goes from +3 to −1. (+3/−1) lies 0.34 eV above the valence-band top and 0.47 eV below the conduction-band bottom. It takes more than one electron at once (negative U), and there the charge +2 lies 0.42 eV higher, +1 lies 0.13 eV higher and 0 lies 0.33 eV higher by a hydrogen-like estimate.", "Counting from the valence-band top, the study from r²SCAN's energies, in the same gap, has (+3/−1) at 0.31 eV.", "At a charge of −1, it has 4 In at 2.20 to 2.26 Å, where S had 4 In at 2.62 to 2.69 Å. At a charge of +3, it has 4 In at 2.17 to 2.28 Å, where S had 4 In at 2.62 to 2.69 Å, and lies 0.3 Å off the site, and 2 In atoms have moved 1.1 Å off their sites.", "The remaining notes are on the crystal's structure and ground state.", "In r²SCAN, a gap as narrow as this crystal's is often half the real one, or less."]}, "run_times": {"this_property": ["Our DFT code, r²SCAN single point (26 atoms, 16 k-points): 12 s on 4 vCPUs (AMD EPYC).", "Our DFT code, r²SCAN single point (26 atoms, 72 k-points): 11 s on 16 vCPUs (AMD EPYC).", "Our DFT code, HSE06 single point with band energies (26 atoms, 30 k-points, bands at 2 k-points): 4.8 min on 32 vCPUs (AMD EPYC).", "Our DFT code, r²SCAN single point with band energies (26 atoms, 42 k-points, bands at 4 k-points): 11 s on 16 vCPUs (AMD EPYC).", "Our DFT code, r²SCAN DFPT permittivity and Born charges with their ground state (26 atoms, 18 k-points): 5.8 min on 16 vCPUs (AMD EPYC).", "Our DFT code, r²SCAN DFPT Γ-point phonons with their ground state (26 atoms, 18 k-points): 45 min on 16 vCPUs (AMD EPYC).", "pydefect, finite-size charge corrections, 26 runs: 2 to 4 s each on 4 vCPUs (AMD EPYC), summing to 71 s.", "Its runs, timed or not, include those on the perfect crystal, and the semilocal search for the defect's structures."]}}